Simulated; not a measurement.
{"formula": "C6H4BClF3NO2", "space_group": "C2/c", "property": "orbital make-up of the electronic states", "method": {"name": "r²SCAN+rVV10, with Löwdin's projections of the states", "program": "our DFT code", "known_error": "In our tests on 61 crystals, our DFT code and VASP agreed within 0.05 eV on a centre and 1 point on a share nine times in ten, but another choice of orbitals often changes a share by 10 to 60% of itself, and typically moves a centre by 0.1 eV, or by 0.3 for an early metal's d and 0.7 for a metal's p."}, "notes": ["Our DFT code projects the states on free atoms' orbitals, made orthogonal by Löwdin's method, and our own script averages over energy, so counts and shares are approximate.", "A shell's centre is the mean energy of the middle 80% of its filled states, over all its element's atoms, and its marks are the means around their 10% and 90% points. Its count includes its share of the bonds, so a formally empty shell has one too.", "Energies are from the valence-band top, and states are counted down to −12 eV. A shell may have gaps between its marks, so its centre is a mean and needn't be a level. Weight in a distant band can pull a mark far out, and the centre too.", "The shares of the highest filled and the lowest empty state are means over any states that are degenerate with them. Those within 0.3 eV can differ, since a flatter band nearby can outweigh that state.", "The rest of the states lies in shells that aren't named, such as most elements' outer s, or in no orbital, as between the atoms.", "The remaining notes are on the crystal's structure and ground state.", "In a crystal of molecules, the gap in r²SCAN+rVV10 was typically 35 to 45% narrower than by G₀W₀ in our tests."], "caution": "Some of these results are doubtful; see the notes after them.", "values": {"filled_shells": {"C 2p": {"electrons_per_atom": 2.5, "centre_eV": -4.83, "lower_mark_eV": -9.6, "upper_mark_eV": -0.6}, "H 1s": {"electrons_per_atom": 0.5, "centre_eV": -5.8, "lower_mark_eV": -9.1, "upper_mark_eV": -2.4}, "B 2p": {"electrons_per_atom": 1.3, "centre_eV": -4.35, "lower_mark_eV": -8.2, "upper_mark_eV": -2.1}, "O 2p": {"electrons_per_atom": 4.9, "centre_eV": -3.29, "lower_mark_eV": -7.4, "upper_mark_eV": -0.9}, "N 2p": {"electrons_per_atom": 3.6, "centre_eV": -3.74, "lower_mark_eV": -10.1, "upper_mark_eV": -0.6}, "Cl 3p": {"electrons_per_atom": 5.1, "centre_eV": -2.44, "lower_mark_eV": -5.9, "upper_mark_eV": -0.6}, "F 2p": {"electrons_per_atom": 5.3, "centre_eV": -5.28, "lower_mark_eV": -9.1, "upper_mark_eV": -3.2}}, "shares_within_0.3_eV_of_the_valence_band_top_percent": {"C 2p": 66, "Cl 3p": 25, "O 2p": 3, "N 2p": 2, "F 2p": 2, "the rest": 1}, "shares_within_0.3_eV_of_the_conduction_band_bottom_percent": {"C 2p": 63, "N 2p": 22, "B 2p": 5, "O 2p": 3, "Cl 3p": 2, "F 2p": 1, "the rest": 5}, "shares_of_the_highest_filled_state_percent": {"C 2p": 68, "Cl 3p": 28, "F 2p": 2, "N 2p": 1, "the rest": 1}, "shares_of_the_lowest_empty_state_percent": {"C 2p": 63, "N 2p": 20, "B 2p": 5, "O 2p": 3, "Cl 3p": 2, "F 2p": 1, "the rest": 5}}, "structure": {"cell": {"a": 22.692, "b": 7.721, "c": 9.295, "beta": 93.55}, "sites": [["C", "8f", 0.0336, 0.2392, 0.071], ["C", "8f", 0.0891, 0.1775, 0.1519], ["C", "8f", 0.095, 0.0016, 0.1806], ["C", "8f", 0.1318, 0.2944, 0.208], ["C", "8f", 0.1784, 0.0485, 0.3232], ["C", "8f", 0.1778, 0.2249, 0.2964], ["H", "8f", 0.0629, 0.092, 0.638], ["H", "8f", 0.1255, 0.4914, 0.473], ["H", "8f", 0.1407, 0.28, 0.7963], ["H", "8f", 0.2115, 0.3071, 0.3476], ["B", "8f", 0.131, 0.4992, 0.1871], ["O", "8f", 0.1243, 0.4185, 0.5592], ["O", "8f", 0.1402, 0.4086, 0.8114], ["N", "8f", 0.1393, 0.0622, 0.7655], ["Cl", "8f", 0.2321, 0.0385, 0.9431], ["F", "8f", 0.0123, 0.1329, 0.4068], ["F", "8f", 0.0179, 0.3973, 0.1135], ["F", "8f", 0.038, 0.2458, 0.9269]], "relaxed_in": "r²SCAN+rVV10", "starting_structure": "a measured one from the Crystallography Open Database"}, "ground_state": {"method": "r²SCAN+rVV10", "program": "our DFT code", "energy_above_hull_meV_per_atom": 339, "magnetic_order": "none"}, "notes_on_the_results": {"notes": ["What a shell has below the lowest energy that is counted, as in the 2s bands of N, O and F, is left out, so its count can be short. That limit may run through a band here, so the marks and centres of N 2p may depend on it.", "The remaining notes are on the crystal's structure and ground state.", "Its volume ends 7% smaller than in the measured structure from which it began. The calculation leaves out thermal and zero-point expansion."]}, "run_times": {"this_property": ["Our DFT code, r²SCAN+rVV10 single point with density of states (72 atoms, 48 k-points, 384-point k-mesh for the density of states): 6.5 min on 16 vCPUs (Intel Xeon)."]}}